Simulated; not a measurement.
{"formula": "MgCr3(SO4)6", "space_group": "P1", "property": "electric field gradients and quadrupole couplings", "method": {"name": "r²SCAN+U (U = 1 eV on Cr)", "program": "dft", "known_error": "In our tests on 74 crystals, none a known magnet or with a U, 83 quadrupole couplings lay typically 10% from the measured ones, but small ones can be far off, and in four salts with nearly degenerate d orbitals Fe's Mössbauer splittings were mostly 1.6 to 3 times too large."}, "notes": ["The gradients are for atoms at rest. Vzz is the tensor's principal value of largest size. A coupling is the size of eQVzz/h, for the isotope's tabulated quadrupole moment Q (Stone, IAEA, INDC(NDS)-0833, 2021). A site's number counts its element's sites in the structure's order.", "The gradients are those of the magnetic state, whose order, uneven filling of the orbitals or slight distortion can give a site a gradient or an asymmetry that the structure's symmetry forbids. Where it makes a site's atoms differ, the largest is given. An NQR line leaves out the hyperfine field of that order, which would split it.", "The remaining notes are on the crystal's structure and ground state.", "In our tests on oxides, the gap in r²SCAN with a U missed measured ones by 0.5 eV on average, and was about as often too wide as too narrow.", "r²SCAN+U can choose the wrong magnetic order, or give one to a crystal that really has none."], "caution": "Some of these results are doubtful; see the notes after them.", "values": {"sites": {"Mg": {"Vzz_1e21_V_per_m2": -2.02, "asymmetry": 0.79, "Vzz_axis": "at 15° to its shortest bond (to O)", "isotope": "25Mg", "quadrupole_coupling_size_MHz": 9.72, "highest_NQR_line_MHz": 2.66}, "Cr1": {"Vzz_1e21_V_per_m2": 1.99, "asymmetry": 0.63, "isotope": "53Cr", "quadrupole_coupling_size_MHz": 7.21, "highest_NQR_line_MHz": 3.83}, "Cr2": {"Vzz_1e21_V_per_m2": -4.35, "asymmetry": 0.83, "isotope": "53Cr", "quadrupole_coupling_size_MHz": 15.8, "highest_NQR_line_MHz": 8.74}, "Cr3": {"Vzz_1e21_V_per_m2": 0.54, "asymmetry": 0.13, "isotope": "53Cr", "quadrupole_coupling_size_MHz": 1.96, "highest_NQR_line_MHz": 0.983}, "S1": {"Vzz_1e21_V_per_m2": 1.08, "asymmetry": 0.84, "isotope": "33S", "quadrupole_coupling_size_MHz": 1.81, "highest_NQR_line_MHz": 1.0}, "S2": {"Vzz_1e21_V_per_m2": -3.11, "asymmetry": 0.71, "isotope": "33S", "quadrupole_coupling_size_MHz": 5.22, "highest_NQR_line_MHz": 2.82}, "S3": {"Vzz_1e21_V_per_m2": -4.45, "asymmetry": 0.68, "isotope": "33S", "quadrupole_coupling_size_MHz": 7.47, "highest_NQR_line_MHz": 4.01}, "S4": {"Vzz_1e21_V_per_m2": 2.28, "asymmetry": 0.86, "isotope": "33S", "quadrupole_coupling_size_MHz": 3.83, "highest_NQR_line_MHz": 2.14}, "S5": {"Vzz_1e21_V_per_m2": -4.17, "asymmetry": 0.6, "isotope": "33S", "quadrupole_coupling_size_MHz": 6.99, "highest_NQR_line_MHz": 3.7}, "S6": {"Vzz_1e21_V_per_m2": -5.43, "asymmetry": 0.38, "isotope": "33S", "quadrupole_coupling_size_MHz": 9.11, "highest_NQR_line_MHz": 4.66}, "O1": {"Vzz_1e21_V_per_m2": 14.4, "asymmetry": 0.25, "isotope": "17O", "quadrupole_coupling_size_MHz": 8.89, "highest_NQR_line_MHz": 2.63}, "O2": {"Vzz_1e21_V_per_m2": 15.3, "asymmetry": 0.05, "isotope": "17O", "quadrupole_coupling_size_MHz": 9.45, "highest_NQR_line_MHz": 2.83}, "O3": {"Vzz_1e21_V_per_m2": 13.5, "asymmetry": 0.19, "isotope": "17O", "quadrupole_coupling_size_MHz": 8.35, "highest_NQR_line_MHz": 2.49}, "O4": {"Vzz_1e21_V_per_m2": 12.6, "asymmetry": 0.24, "isotope": "17O", "quadrupole_coupling_size_MHz": 7.79, "highest_NQR_line_MHz": 2.31}, "O5": {"Vzz_1e21_V_per_m2": 11.0, "asymmetry": 0.27, "isotope": "17O", "quadrupole_coupling_size_MHz": 6.84, "highest_NQR_line_MHz": 2.02}, "O6": {"Vzz_1e21_V_per_m2": 14.9, "asymmetry": 0.35, "isotope": "17O", "quadrupole_coupling_size_MHz": 9.21, "highest_NQR_line_MHz": 2.7}, "O7": {"Vzz_1e21_V_per_m2": 13.8, "asymmetry": 0.48, "isotope": "17O", "quadrupole_coupling_size_MHz": 8.56, "highest_NQR_line_MHz": 2.46}, "O8": {"Vzz_1e21_V_per_m2": 14.5, "asymmetry": 0.24, "isotope": "17O", "quadrupole_coupling_size_MHz": 8.96, "highest_NQR_line_MHz": 2.66}, "O9": {"Vzz_1e21_V_per_m2": 14.5, "asymmetry": 0.21, "isotope": "17O", "quadrupole_coupling_size_MHz": 8.95, "highest_NQR_line_MHz": 2.66}, "O10": {"Vzz_1e21_V_per_m2": 14.3, "asymmetry": 0.33, "isotope": "17O", "quadrupole_coupling_size_MHz": 8.84, "highest_NQR_line_MHz": 2.6}, "O11": {"Vzz_1e21_V_per_m2": 13.2, "asymmetry": 0.44, "isotope": "17O", "quadrupole_coupling_size_MHz": 8.14, "highest_NQR_line_MHz": 2.36}, "O12": {"Vzz_1e21_V_per_m2": 14.5, "asymmetry": 0.12, "isotope": "17O", "quadrupole_coupling_size_MHz": 8.96, "highest_NQR_line_MHz": 2.68}, "O13": {"Vzz_1e21_V_per_m2": 14.7, "asymmetry": 0.22, "isotope": "17O", "quadrupole_coupling_size_MHz": 9.12, "highest_NQR_line_MHz": 2.71}, "O14": {"Vzz_1e21_V_per_m2": 14.9, "asymmetry": 0.21, "isotope": "17O", "quadrupole_coupling_size_MHz": 9.24, "highest_NQR_line_MHz": 2.75}, "O15": {"Vzz_1e21_V_per_m2": 14.5, "asymmetry": 0.23, "isotope": "17O", "quadrupole_coupling_size_MHz": 8.98, "highest_NQR_line_MHz": 2.66}, "O16": {"Vzz_1e21_V_per_m2": 13.7, "asymmetry": 0.06, "isotope": "17O", "quadrupole_coupling_size_MHz": 8.48, "highest_NQR_line_MHz": 2.54}, "O17": {"Vzz_1e21_V_per_m2": 15.3, "asymmetry": 0.18, "isotope": "17O", "quadrupole_coupling_size_MHz": 9.5, "highest_NQR_line_MHz": 2.83}, "O18": {"Vzz_1e21_V_per_m2": 13.5, "asymmetry": 0.07, "isotope": "17O", "quadrupole_coupling_size_MHz": 8.33, "highest_NQR_line_MHz": 2.5}, "O19": {"Vzz_1e21_V_per_m2": 15.1, "asymmetry": 0.1, "isotope": "17O", "quadrupole_coupling_size_MHz": 9.33, "highest_NQR_line_MHz": 2.79}, "O20": {"Vzz_1e21_V_per_m2": 11.3, "asymmetry": 0.29, "isotope": "17O", "quadrupole_coupling_size_MHz": 6.98, "highest_NQR_line_MHz": 2.06}, "O21": {"Vzz_1e21_V_per_m2": 11.8, "asymmetry": 0.04, "isotope": "17O", "quadrupole_coupling_size_MHz": 7.31, "highest_NQR_line_MHz": 2.19}, "O22": {"Vzz_1e21_V_per_m2": 13.8, "asymmetry": 0.59, "isotope": "17O", "quadrupole_coupling_size_MHz": 8.54, "highest_NQR_line_MHz": 2.42}, "O23": {"Vzz_1e21_V_per_m2": 14.8, "asymmetry": 0.26, "isotope": "17O", "quadrupole_coupling_size_MHz": 9.16, "highest_NQR_line_MHz": 2.71}, "O24": {"Vzz_1e21_V_per_m2": 14.9, "asymmetry": 0.16, "isotope": "17O", "quadrupole_coupling_size_MHz": 9.25, "highest_NQR_line_MHz": 2.76}}}, "structure": {"cell": {"a": 8.202, "b": 8.115, "c": 8.774, "alpha": 62.92, "beta": 63.82, "gamma": 60.91}, "sites": [["Mg", "1a", -0.0065, 0.0139, 0.0083], ["Cr", "1a", 0.1741, 0.5161, 0.2997], ["Cr", "1a", 0.4709, 0.7994, 0.4243], ["Cr", "1a", 0.6811, 0.0129, 0.8088], ["S", "1a", 0.0762, 0.111, 0.6021], ["S", "1a", 0.3019, 0.8934, 0.1155], ["S", "1a", 0.3674, 0.409, 0.6139], ["S", "1a", 0.5474, 0.1992, 0.1173], ["S", "1a", 0.7847, 0.7023, 0.5996], ["S", "1a", 0.861, 0.6444, 0.1051], ["O", "1a", 0.0559, 0.5446, 0.1347], ["O", "1a", 0.116, 0.2732, 0.4422], ["O", "1a", 0.0998, 0.1172, 0.755], ["O", "1a", 0.1555, 0.0911, 0.0814], ["O", "1a", 0.1931, 0.462, 0.7506], ["O", "1a", 0.2109, 0.9171, 0.5709], ["O", "1a", 0.2162, 0.7675, 0.1082], ["O", "1a", 0.3257, 0.8026, 0.2957], ["O", "1a", 0.3383, 0.4363, 0.4476], ["O", "1a", 0.4225, 0.396, 0.1363], ["O", "1a", 0.486, 0.5361, 0.5586], ["O", "1a", 0.4478, 0.059, 0.2552], ["O", "1a", 0.4909, 0.8776, 0.9802], ["O", "1a", 0.5008, 0.2004, 0.6633], ["O", "1a", 0.5677, 0.2065, 0.9383], ["O", "1a", 0.5918, 0.8206, 0.5518], ["O", "1a", 0.7224, 0.6904, 0.273], ["O", "1a", 0.7356, 0.14, 0.1413], ["O", "1a", 0.8001, 0.826, 0.6705], ["O", "1a", 0.7861, 0.5102, 0.7194], ["O", "1a", 0.8175, 0.5364, 0.0485], ["O", "1a", 0.8645, 0.8474, 0.9647], ["O", "1a", 0.8755, 0.1328, 0.6337], ["O", "1a", 0.945, 0.6967, 0.4282]], "relaxed_in": "r²SCAN+U (U = 1 eV on Cr)", "starting_structure": "a calculated one from the Materials Project"}, "ground_state": {"method": "r²SCAN+U", "program": "dft", "energy_above_hull_meV_per_atom": 75, "magnetic_order": "ferromagnetic"}, "notes_on_the_results": {"notes": ["Where the asymmetry is near 1, Vzz's sign and axis say little.", "The remaining notes are on the crystal's structure and ground state.", "Another structure of this formula, one from the Materials Project in space group R3, lies 62 meV per atom below the crystal.", "The electrons with a U may settle in several states, and this is the lowest that a search found in this cell."]}, "run_times": {"this_property": ["r²SCAN+U single point with electric field gradients (34 atoms, 144 k-points, spin-polarised): 3.0 min on 16 vCPUs (Intel Xeon)."]}}